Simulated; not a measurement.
{"formula": "Sr3Si4P6", "space_group": "P2_1/m", "property": "surface energy and band edges", "of": {"face": "(0 1 1)", "termination": "Sr, with Sr at 0.08 Å and SiP2 at 0.50 Å beneath it as cut"}, "method": {"name": "r²SCAN on a slab, with HSE06 for the band edges that are marked so", "program": "dft", "known_error": "In our tests on ten faces, ionisation energies were on average 0.4 eV off in HSE06 and 0.8 in r²SCAN, and up to 1.1 and 1.7 too low (MgO), and seven faces' affinities 0.3 and 0.4 eV off on average, and up to 0.9 and 1.2; the surface energy is untested."}, "notes": ["The band edges given are the crystal's own.", "Broken Si–Si bonds may be left dangling, and a face that rebonds can have a far lower energy and other band edges.", "The surface stress is rough: in our test on one face of a metal, it went from 0.8 to 1.9 N/m with the mesh and the thickness.", "The slab is bare and stoichiometric. A learned potential (PET-OMat) chose its cut and starting positions, from which r²SCAN relaxed it, with its middle held. A reconstruction may have been missed."], "caution": "Some of these results are doubtful; see the notes after them.", "values": {"surface_energy_J_per_m2": 0.6, "ionisation_energy_eV": 3.94, "electron_affinity_eV": 3.14, "ionisation_energy_hse06_eV": 4.15, "electron_affinity_hse06_eV": 2.96, "work_function_eV": 3.91, "gap_at_face_eV": 0.0, "tensile_surface_stress_averaged_over_directions_N_per_m": 0.0, "outer_atoms_move_out_from_slab_middle_A": {"Sr": -0.86}}, "structure": {"cell": {"a": 7.423, "b": 7.205, "c": 11.153, "beta": 99.62}, "sites": [["Sr", "2e", 0.0025, 0.25, 0.0119], ["Sr", "2e", 0.4143, 0.25, 0.6546], ["Sr", "2e", 0.9087, 0.25, 0.6413], ["Si", "2e", 0.3217, 0.25, 0.3054], ["Si", "2e", 0.8312, 0.25, 0.3061], ["Si", "4f", 0.4765, 0.5773, 0.9067], ["P", "2e", 0.1083, 0.25, 0.428], ["P", "2e", 0.6049, 0.25, 0.4237], ["P", "4f", 0.1957, 0.0011, 0.8151], ["P", "4f", 0.2879, 0.5009, 0.1842]], "relaxed_in": "r²SCAN", "starting_structure": "a guess, made by putting other elements into another crystal's structure, and relaxing or resizing it with learned potentials", "slab": {"atoms": 78, "thickness_A": 18.1, "surface_cell": {"a": 7.42, "b": 13.28, "gamma": 98.1}}}, "ground_state": {"method": "r²SCAN", "program": "dft", "energy_above_hull_meV_per_atom": 3, "magnetic_order": "none"}, "notes_on_the_results": {"notes": ["The face has states of its own at the Fermi level. Moments or a larger reconstruction could open a gap and lower the energy.", "HSE06 was run on a mesh that is coarse for a slab with no gap, so its band edges are less sure.", "The cut breaks 12.3 Sr–P (3.16 to 3.34 Å) and 1.0 Si–Si (2.33 Å) bonds per nm², besides 4.1 Sr–P (3.68 to 3.70 Å) contacts, for the two new faces together.", "The remaining notes are on the crystal's structure and ground state.", "At its size, the gap in r²SCAN is typically 20 to 40% too narrow, by our tests, and can be under half the real one."]}, "run_times": {"this_property": ["The learned potential PET-OMat, first guess at the structure, which DFT may not use (26 atoms): 11 s on 4 vCPUs (AMD EPYC).", "The learned potential PET-OMat, screening and relaxations of candidate slabs, 4 runs: from 72 s (at most 128 atoms, 1 face) to 9.6 min (at most 128 atoms, 13 faces) on 16 vCPUs (AMD EPYC), summing to 15 min.", "r²SCAN relaxation in a fixed cell, 7 runs (cell with vacuum): from 13 s (26 atoms, 12 k-points, 4 steps) to 90 s (78 atoms, 15 k-points, 7 steps) on 16 vCPUs (AMD EPYC), summing to 5.5 min.", "r²SCAN single point, 11 runs: from 11 s (26 atoms, 16 k-points, cell with vacuum) to 2.2 min (78 atoms, 40 k-points, cell with vacuum) on 16 vCPUs (AMD EPYC), summing to 7.0 min.", "r²SCAN single point (26 atoms, 9 k-points, cell with vacuum): 15 s on 4 vCPUs (AMD EPYC).", "HSE06 single point with band energies (26 atoms, 24 k-points, bands at 5 k-points): 22 s on 32 vCPUs (AMD EPYC).", "r²SCAN single point with band energies (26 atoms, 24 k-points, bands at 1 k-point): 15 s on 4 vCPUs (AMD EPYC).", "r²SCAN single point with band energies, 3 runs: from 10 s (26 atoms, 32 k-points, bands at 1 k-point) to 74 s (78 atoms, 12 k-points, bands at 14 k-points, cell with vacuum) on 16 vCPUs (AMD EPYC), summing to 2.2 min.", "HSE06 single point, 3 runs (cell with vacuum): from 30 s (26 atoms, 9 k-points) to 2.3 min (52 atoms, 6 k-points) on 16 vCPUs (AMD EPYC), summing to 5.0 min.", "Together these used 9.6 vCPU-hours.", "These runs were for 3 cuts of its faces together."]}}